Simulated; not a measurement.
{"material": "RuAl(110) on HfO₂(111) (baddeleyite structure)", "family": "metal films on oxides and halides", "design": {"metal": "RuAl(110)", "substrate": "HfO2(111)"}, "interface": "RuAl(110) on HfO₂(111) (baddeleyite structure)", "metal_structure": "caesium chloride", "model": "A clean film on a clean face, at 0 K. It is strained to a common cell with at least six of its atoms to a layer, and never to a smaller one or a multiple of that, even where the two lattices match, so it usually meets the face at many different sites. The work of adhesion is the work to part them, or twice the metal's surface energy if that is less. The contact angle follows from it by the Young–Dupré equation.", "method": "r²SCAN+rVV10 with PAW at 450 eV, in the DFT code. The learned potential PET-MAD searched for the face's reconstruction and the film's placing, and DFT relaxed the lowest that it found, with the ceramic's lower half held and the film's outer layers rigid. There is no dipole correction. Each material's crystal and surface energy, and an insulator's band edges, were calculated once beforehand, and aren't among this design's timed runs.", "check_against_measurements": {"summary": "The work of adhesion was compared with published wetting, mostly read at second hand (Harding 1970, Ogino 1973, Li 1992, Gladkikh 2015, and others). Nearly all is of liquid drops, whose works were divided by 0.78, the median ratio of the liquids' measured tensions to the calculated surface energies. On 46 pairs, changes were 0.73 J/m² off, against 0.84 for predicting none, but changes of substrate alone were no better than predicting none, and Fe, Co and Ni on silica came out about 1 J/m² too low. So the least change is supported only for a change of metal. A single contact angle, fitted to all pairs, does better, at 0.60. Pairs that reacted in the laboratory were left out, though some are allowed here, such as Ti on MgO. The angle was not scored, and the height and the barrier are unchecked. Three pairs that were found later, on Y₂O₃ and BaTiO₃, were missed by 0.4 to 0.6 J/m², and leave those figures nearly as they are. Only 16 of the listed crystals were compared, so the rest are unchecked, as are films of Sb, Bi and compounds.", "properties": {"work of adhesion": {"bar": "missed, with an error in a change of 0.73 J/m² where at most 0.45 was allowed, and 73% of signs right where 80% were needed", "least_change_taken_as_resolved": "0.8 J/m²"}}, "failed": {"a work of adhesion's change between two substrates": "an error in a change of 0.68 J/m², against a bar of 0.45 and 0.60 for predicting no change"}}, "warnings": ["The film is perfectly ordered, and none of its elements is let gather at a face. Its contact angle is only formal."], "work_of_adhesion_J_per_m2": 1.54, "work_to_part_J_per_m2": 1.54, "work_to_part_before_sides_relax_J_per_m2": 1.97, "work_to_part_by_PET_MAD_J_per_m2": 1.14, "given_back_as_sides_relax_J_per_m2": {"film": 0.27, "ceramic": 0.16}, "contact_angle_degrees": 115, "metal_surface_energy_J_per_m2": 2.7, "ceramic_surface_energy_mean_of_both_faces_J_per_m2": 1.7, "first_layer_above_highest_ceramic_atom_angstrom": 2.01, "first_layer_to_nearest_ceramic_atom": {"Al–O": {"least_angstrom": 2.83, "mean_angstrom": 3.12, "film_atoms": 4, "film_atoms_near_the_least": 2, "near_means_within_angstrom": 0.35}, "Al–Hf": {"least_angstrom": 3.16, "mean_angstrom": 3.31, "film_atoms": 4, "film_atoms_near_the_least": 4, "near_means_within_angstrom": 0.35}, "Ru–O": {"least_angstrom": 2.02, "mean_angstrom": 2.15, "film_atoms": 4, "film_atoms_near_the_least": 4, "near_means_within_angstrom": 0.35}, "Ru–Hf": {"least_angstrom": 3.11, "mean_angstrom": 3.22, "film_atoms": 4, "film_atoms_near_the_least": 4, "near_means_within_angstrom": 0.35}}, "in_the_top_angstrom_of_a_cell_of_the_bare_face": "4 O and 1 Hf", "area_angstrom2": 48.7, "film_principal_strains": [0.0374, -0.0637], "angle_as_laid_between_film_shortest_in_plane_bond_and_face_shortest_repeat_degrees": 19.7, "k_mesh": [4, 4, 1], "electron_barrier_with_HSE06_edges_eV": 2.03, "ceramic_HSE06_gap_on_its_mesh_eV": 5.71, "barrier_range_over_the_middle_atoms_eV": 0.93, "barrier_definition": "The bulk's HSE06 conduction edge, lined up on the electrostatic potential at the slab's middle atoms, less the slab's r²SCAN+rVV10 Fermi level. The range is the span of those atoms' line-ups. That span is between single sites of a thin, relaxed slab, and isn't the mean's error. In 173 test designs the innermost atoms alone moved the mean by at most about 0.25 eV.", "bulk_HSE06_and_r2SCAN_edges_seconds_on_16_CPUs": 60, "crystals": ["HfO₂ is indexed in P21/c, with a = 5.092 Å, b = 5.184 Å, c = 5.259 Å, β = 99.3°, as DFT relaxed it.", "RuAl is indexed in Pm-3m, with a = 2.977 Å, as DFT relaxed it. It started from the Crystallography Open Database's entry 1527371, which PET-MAD relaxed first."], "structure_relaxed_by_PET_MAD": {"cell_angstrom": [[7.267, 0.0, 0.0], [-3.101, 6.702, 0.0], [0.0, 0.0, 27.088]], "elements": ["O", "O", "O", "O", "Hf", "Hf", "Hf", "Hf", "O", "O", "O", "O", "O", "O", "O", "O", "Hf", "Hf", "Hf", "Hf", "O", "O", "O", "O", "O", "O", "O", "O", "Hf", "Hf", "Hf", "Hf", "O", "O", "O", "O", "Al", "Al", "Al", "Al", "Ru", "Ru", "Ru", "Ru", "Al", "Al", "Al", "Al", "Ru", "Ru", "Ru", "Ru", "Al", "Al", "Al", "Al", "Ru", "Ru", "Ru", "Ru", "Al", "Al", "Al", "Al", "Ru", "Ru", "Ru", "Ru"], "positions_angstrom": [[3.306, 3.54, 5.5], [-1.061, 2.864, 5.762], [1.013, 5.406, 5.832], [-2.454, 6.222, 6.024], [2.962, 5.24, 6.432], [-0.739, 4.831, 6.506], [4.325, 2.302, 6.684], [0.366, 1.568, 6.77], [5.73, 0.674, 7.08], [2.417, 1.566, 7.152], [4.611, 4.088, 7.614], [0.294, 3.426, 7.744], [-0.493, 5.786, 8.302], [2.439, 5.121, 8.471], [0.431, 0.906, 8.705], [4.34, 1.838, 8.887], [2.438, 0.87, 9.251], [5.83, 0.379, 9.336], [0.58, 4.411, 9.484], [4.009, 3.923, 9.615], [2.125, 2.943, 9.957], [-1.272, 3.916, 10.187], [0.883, 6.36, 10.368], [3.78, 5.706, 10.558], [6.161, 1.372, 11.13], [1.811, 0.696, 11.248], [4.021, 3.238, 11.683], [0.694, 4.116, 11.753], [-1.213, 3.174, 12.159], [2.136, 2.583, 12.107], [4.127, 6.655, 12.343], [0.34, 6.171, 12.386], [-1.556, 5.24, 12.781], [2.304, 6.127, 12.975], [0.322, 1.939, 13.088], [3.222, 1.263, 13.221], [2.972, 3.71, 15.315], [0.31, 5.354, 15.444], [2.384, 8.788, 15.32], [4.91, 7.093, 15.394], [5.3, 4.635, 14.913], [2.584, 6.193, 15.042], [0.62, 2.896, 15.063], [0.038, 7.862, 15.21], [3.943, 5.392, 17.3], [1.35, 7.064, 17.34], [6.546, 3.715, 17.307], [-1.249, 8.757, 17.329], [4.213, 2.893, 17.352], [1.627, 4.548, 17.373], [3.667, 7.91, 17.356], [-1.005, 6.229, 17.386], [2.902, 3.721, 19.483], [0.31, 5.397, 19.483], [2.393, 8.748, 19.483], [4.984, 7.072, 19.483], [5.239, 4.559, 19.483], [2.647, 6.234, 19.483], [0.565, 2.883, 19.483], [0.055, 7.91, 19.483], [3.943, 5.397, 21.588], [1.351, 7.072, 21.588], [6.535, 3.721, 21.588], [-1.241, 8.748, 21.588], [4.198, 2.883, 21.588], [1.606, 4.559, 21.588], [3.689, 7.91, 21.588], [-0.986, 6.234, 21.588]]}, "structure_relaxed_by_DFT": {"cell_angstrom": [[7.267, 0.0, 0.0], [-3.101, 6.702, 0.0], [0.0, 0.0, 27.088]], "elements": ["O", "O", "O", "O", "Hf", "Hf", "Hf", "Hf", "O", "O", "O", "O", "O", "O", "O", "O", "Hf", "Hf", "Hf", "Hf", "O", "O", "O", "O", "O", "O", "O", "O", "Hf", "Hf", "Hf", "Hf", "O", "O", "O", "O", "Al", "Al", "Al", "Al", "Ru", "Ru", "Ru", "Ru", "Al", "Al", "Al", "Al", "Ru", "Ru", "Ru", "Ru", "Al", "Al", "Al", "Al", "Ru", "Ru", "Ru", "Ru", "Al", "Al", "Al", "Al", "Ru", "Ru", "Ru", "Ru"], "positions_angstrom": [[3.306, 3.54, 5.5], [-1.061, 2.864, 5.762], [1.013, 5.406, 5.832], [-2.454, 6.222, 6.024], [2.962, 5.24, 6.432], [-0.739, 4.831, 6.506], [4.325, 2.302, 6.684], [0.366, 1.568, 6.77], [5.73, 0.674, 7.08], [2.417, 1.566, 7.152], [4.611, 4.088, 7.614], [0.294, 3.426, 7.744], [-0.493, 5.786, 8.302], [2.439, 5.121, 8.471], [0.431, 0.906, 8.705], [4.34, 1.838, 8.887], [2.438, 0.87, 9.251], [5.83, 0.379, 9.336], [0.58, 4.411, 9.484], [4.01, 3.921, 9.625], [2.121, 2.943, 9.949], [-1.276, 3.93, 10.169], [0.883, 6.359, 10.348], [3.77, 5.699, 10.542], [6.173, 1.386, 11.094], [1.807, 0.686, 11.225], [4.026, 3.215, 11.669], [0.686, 4.104, 11.733], [-1.209, 3.166, 12.146], [2.139, 2.57, 12.11], [4.126, 6.649, 12.322], [0.325, 6.154, 12.358], [-1.585, 5.234, 12.736], [2.286, 6.149, 12.889], [0.321, 1.92, 13.06], [3.212, 1.234, 13.179], [2.957, 3.738, 15.296], [0.314, 5.339, 15.409], [2.406, 8.781, 15.32], [4.93, 7.082, 15.389], [5.294, 4.608, 14.855], [2.598, 6.222, 14.992], [0.629, 2.886, 15.019], [0.052, 7.877, 15.197], [3.955, 5.386, 17.268], [1.368, 7.063, 17.294], [6.552, 3.716, 17.28], [-1.252, 8.773, 17.289], [4.211, 2.886, 17.315], [1.632, 4.56, 17.338], [3.678, 7.906, 17.336], [-0.987, 6.236, 17.35], [2.907, 3.72, 19.434], [0.316, 5.395, 19.434], [2.398, 8.746, 19.434], [4.99, 7.071, 19.434], [5.245, 4.557, 19.435], [2.653, 6.233, 19.435], [0.57, 2.882, 19.435], [0.061, 7.908, 19.435], [3.949, 5.395, 21.54], [1.357, 7.071, 21.54], [6.541, 3.72, 21.54], [-1.235, 8.746, 21.54], [4.204, 2.882, 21.54], [1.612, 4.557, 21.54], [3.694, 7.908, 21.54], [-0.98, 6.233, 21.54]]}, "run_times": ["search of a film's placings with PET-MAD (68 atoms): 60 s on 16 vCPUs (AMD EPYC).", "r²SCAN+rVV10 relaxation of a slab, 5 runs (32 to 68 atoms): 31 to 336 s each on 16 vCPUs (AMD EPYC, Intel Xeon).", "r²SCAN+rVV10 levels of a slab (68 atoms): 42 s on 16 vCPUs (AMD EPYC)."]}